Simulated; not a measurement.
{"formula": "MgTi2V", "space_group": "P4/mmm", "property": "magnetic ground state among collinear orders", "method": {"name": "r²SCAN", "program": "dft", "known_error": "On metals of V to Ni other than oxides and halides in our tests, it told rightly whether a magnet has a net moment or is an antiferromagnet in 82 of 96, made strong magnets' net moments 14% too large on average, and gave moments to 13 of 22 that have no magnetic order. Its competing phases and elements may have used any of our builds. Put on one zero, their energies agreed within 0.13 meV per atom in nine of ten, but about one magnetic run in fifty ended in another state."}, "notes": ["The moments are spins alone, and a site's is that within a sphere whose radius is about 0.4 of its atom's shortest bond.", "Moments that are too large can reverse the polarisation's sign, as they do in iron.", "In our tests r²SCAN made most magnetic metals' net moments too large, a few by over half. A weak moment can be several times too large, and even a large one may not be real."], "caution": "Some of these results are doubtful; see the notes after them.", "structure": {"cell": {"a": 3.16, "c": 7.132}, "sites": [["Mg", "1a", 0, 0, 0], ["Ti", "2h", 0.5, 0.5, 0.2893], ["V", "1b", 0, 0, 0.5]], "relaxed_in": "r²SCAN", "starting_structure": "a calculated one from the Alexandria database"}, "values": {"magnetic_order": "ferromagnetic", "kind_of_order_is_decided_in_this_method": true, "net_moment_μB_per_formula_unit": 1.14, "magnetisation_T": 0.19, "site_moments_μB": {"Mg": -0.04, "Ti": -0.28, "V": 1.7}, "spin_polarisation_at_fermi_level_percent": -43, "list_of_orders": [{"order": "parallel spins", "energy_meV_per_magnetic_atom": 0}, {"order": "spins opposed in none of the V–V pairs at 3.16 Å, none at 4.47 Å and all at 7.14 Å", "energy_meV_per_magnetic_atom": 9.4}, {"order": "spins opposed in half of the V–V pairs at 3.16 Å, all at 4.47 Å and none at 7.14 Å", "energy_meV_per_magnetic_atom": 45}, {"order": "spins opposed in half of the V–V pairs at 3.16 Å, half at 4.47 Å and none at 7.14 Å", "energy_meV_per_magnetic_atom": 47}, {"order": "spins opposed in all of the V–V pairs at 3.16 Å, none at 4.47 Å and none at 7.14 Å", "energy_meV_per_magnetic_atom": 99}]}, "ground_state": {"method": "r²SCAN", "program": "dft", "energy_above_hull_meV_per_atom": 79}, "notes_on_the_results": {"notes": ["By their coarse meshes of k-points, the list's energies can be several meV off.", "The polarisation is averaged over about 0.1 eV, and is negative since it favours the minority spin.", "The opposed moments on Ti are too small to count in the order's name, and over 0.5 μB they would make it ferrimagnetic.", "This is the lowest state found from nine collinear starts. The list's distances and energies, per V, are from rougher runs with fewer k-points, on the structure relaxed from parallel spins. With the two compared states relaxed and with the full k-points, the best other state lies 5.3 meV per V higher. The list leaves out further states, from +53 up."]}}